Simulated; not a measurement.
{"material": "amorphous Si₀.₈Ge₀.₂O₂ on 4H-SiC", "family": "amorphous insulators on GaN and silicon carbide", "design": {"channel": "4H-SiC", "host": "Si", "guest": "Ge", "share": 0.2, "nitrogen": 0}, "what": "one periodic stack of amorphous Si₀.₈Ge₀.₂O₂ and 4H-SiC(0001), with two interfaces", "formula": "C120Ge7H24O82Si148", "method": "Quenched from the melt with the learned potential PET-MAD, and partly relaxed in r²SCAN with the channel's inner planes held. The barriers use this stack's line-up, HSE06 edges for the channel, and dielectric-dependent PBE0 edges for the vibrating glass. The channel is two mirrored halves, whose backs are capped with hydrogen and face each other across a gap.", "check_against_measurements": {"summary": "Barriers for holes were compared with 18 photoemission values from three groups, mostly of simple oxides on GaN. A change of insulator within one group's values was 0.63 eV off, against 1.03 eV for predicting no change, but among the metal oxides alone it was hardly better than predicting no change. Barriers for electrons failed the same check (1.6 eV off, no better than no change), and oxynitrides, the interface's own dipole and the other properties are unchecked.", "properties": {"barrier for holes": {"bar": "missed, with an error in a change of 0.63 eV, where 0.5 was allowed and predicting no change gives 1.03", "least_change_taken_as_resolved": "0.65 eV"}}, "failed": {"barrier for electrons": "an error in a change of 1.63 eV, against a bar of 0.50 and 1.60 for predicting no change"}}, "known_limit": "Against 12 measured cases on GaN and SiC, ten of this method's conduction edges were within about 0.8 eV, as often high as low. MgO's was about 3 eV too low, and that of an oxide of Al and Ti 1.5 eV too high. So a change in the barrier for electrons between insulators was no better than predicting none.", "caveats": ["By our own rule, a cell is partly crystallised if its cations' strongest Bragg peak is over half a perfect crystal's. Glassy ones have 0.15 to 0.4 of it, and some lie between.", "The hybrid's gaps of these glasses can miss those of real films by about 2 eV either way. Silica's is 9.9 eV against a measured 8.9 (Afanas'ev and Stesmans, 2000), and MgO's barriers on GaN are 2.3 eV for holes and 0.1 for electrons, against a measured 1.2 and 2.8 (Supardan and colleagues, 2019)."], "against_photoemission": "This very pair wasn't compared. In the check's SiO₂ on 4H-SiC, the insulator's conduction edge over the channel's valence edge is 0.13 eV above one group's measured value, and the barrier for holes is 0.88 eV above one group's measured value. This design may miss by another amount.", "quench_ps": 13.8, "partly_crystallised": false, "strongest_bragg_peak_of_the_cations": 0.195, "barriers_ev": {"electrons": 2.897, "holes": 2.854}, "r2scan_gap_at_one_k_point_ev": 0.031, "largest_force_left_ev_angstrom": 0.085, "structure_from_learned_potential": {"lattice_angstrom": [[9.228, 5.328, 0.0], [-9.228, 5.328, 0.0], [0.0, 0.0, 46.1]], "sites_fractional": [["Si", 0.0038, 0.5046, 0.5954], ["Si", 0.1668, 0.8331, 0.5947], ["Si", 0.002, 0.0058, 0.5944], ["Si", 0.1649, 0.3339, 0.5939], ["Si", 0.3373, 0.6708, 0.5929], ["Si", 0.3282, 0.1686, 0.5947], ["Si", 0.4976, 0.4989, 0.5943], ["Si", 0.666, 0.836, 0.5942], ["Si", 0.5017, 0.0001, 0.5954], ["Si", 0.6657, 0.3388, 0.5951], ["Si", 0.8353, 0.6757, 0.5938], ["Si", 0.8324, 0.1706, 0.5974], ["C", 0.1687, 0.6689, 0.5802], ["C", 0.3338, 0.0021, 0.5823], ["C", 0.1659, 0.1693, 0.5792], ["C", 0.3329, 0.5011, 0.5807], ["C", 0.502, 0.8371, 0.5791], ["C", 0.4973, 0.333, 0.5805], ["C", 0.6646, 0.6674, 0.5807], ["C", 0.8334, 0.0017, 0.5814], ["C", 0.6644, 0.1702, 0.5818], ["C", 0.8355, 0.5051, 0.5817], ["C", 0.0033, 0.8387, 0.5804], ["C", 0.0004, 0.3375, 0.5812], ["Si", 0.1668, 0.6668, 0.5398], ["Si", 0.3336, 0.0005, 0.5406], ["Si", 0.1663, 0.1669, 0.5394], ["Si", 0.3331, 0.4999, 0.5399], ["Si", 0.5007, 0.8344, 0.5394], ["Si", 0.4992, 0.3327, 0.54], ["Si", 0.6661, 0.6668, 0.5399], ["Si", 0.8333, 0.0006, 0.5405], ["Si", 0.6662, 0.1672, 0.5408], ["Si", 0.8339, 0.5006, 0.5405], ["Si", 0.0008, 0.8345, 0.5399], ["Si", 0.9997, 0.3339, 0.5405], ["C", 0.1667, 0.5, 0.5263], ["C", 0.3333, 0.8333, 0.5263], ["C", 0.1667, 1.0, 0.5263], ["C", 0.3333, 0.3333, 0.5263], ["C", 0.5, 0.6667, 0.5263], ["C", 0.5, 0.1667, 0.5263], ["C", 0.6667, 0.5, 0.5263], ["C", 0.8333, 0.8333, 0.5263], ["C", 0.6667, 1.0, 0.5263], ["C", 0.8333, 0.3333, 0.5263], ["C", 0.0, 0.6667, 0.5263], ["C", 0.0, 0.1667, 0.5263], ["Si", 0.1667, 0.5, 0.4852], ["Si", 0.3333, 0.8333, 0.4852], ["Si", 0.1667, 1.0, 0.4852], ["Si", 0.3333, 0.3333, 0.4852], ["Si", 0.5, 0.6667, 0.4852], ["Si", 0.5, 0.1667, 0.4852], ["Si", 0.6667, 0.5, 0.4852], ["Si", 0.8333, 0.8333, 0.4852], ["Si", 0.6667, 1.0, 0.4852], ["Si", 0.8333, 0.3333, 0.4852], ["Si", 0.0, 0.6667, 0.4852], ["Si", 0.0, 0.1667, 0.4852], ["C", 0.1667, 0.6667, 0.4715], ["C", 0.3333, 0.0, 0.4715], ["C", 0.1667, 0.1667, 0.4715], ["C", 0.3333, 0.5, 0.4715], ["C", 0.5, 0.8333, 0.4715], ["C", 0.5, 0.3333, 0.4715], ["C", 0.6667, 0.6667, 0.4715], ["C", 0.8333, 0.0, 0.4715], ["C", 0.6667, 0.1667, 0.4715], ["C", 0.8333, 0.5, 0.4715], ["C", 0.0, 0.8333, 0.4715], ["C", 0.0, 0.3333, 0.4715], ["Si", 0.1667, 0.6667, 0.4306], ["Si", 0.3333, 0.0, 0.4306], ["Si", 0.1667, 0.1667, 0.4306], ["Si", 0.3333, 0.5, 0.4306], ["Si", 0.5, 0.8333, 0.4306], ["Si", 0.5, 0.3333, 0.4306], ["Si", 0.6667, 0.6667, 0.4306], ["Si", 0.8333, 0.0, 0.4306], ["Si", 0.6667, 0.1667, 0.4306], ["Si", 0.8333, 0.5, 0.4306], ["Si", 0.0, 0.8333, 0.4306], ["Si", 0.0, 0.3333, 0.4306], ["C", 1.0, 0.5, 0.4171], ["C", 0.1667, 0.8333, 0.4171], ["C", 0.0, 0.0, 0.4171], ["C", 0.1667, 0.3333, 0.4171], ["C", 0.3333, 0.6667, 0.4171], ["C", 0.3333, 0.1667, 0.4171], ["C", 0.5, 0.5, 0.4171], ["C", 0.6667, 0.8333, 0.4171], ["C", 0.5, 1.0, 0.4171], ["C", 0.6667, 0.3333, 0.4171], ["C", 0.8333, 0.6667, 0.4171], ["C", 0.8333, 0.1667, 0.4171], ["Si", 1.0, 0.5, 0.376], ["Si", 0.1667, 0.8333, 0.376], ["Si", 0.0, 0.0, 0.376], ["Si", 0.1667, 0.3333, 0.376], ["Si", 0.3333, 0.6667, 0.376], ["Si", 0.3333, 0.1667, 0.376], ["Si", 0.5, 0.5, 0.376], ["Si", 0.6667, 0.8333, 0.376], ["Si", 0.5, 1.0, 0.376], ["Si", 0.6667, 0.3333, 0.376], ["Si", 0.8333, 0.6667, 0.376], ["Si", 0.8333, 0.1667, 0.376], ["C", 0.1667, 0.6667, 0.3623], ["C", 0.3333, 0.0, 0.3623], ["C", 0.1667, 0.1667, 0.3623], ["C", 0.3333, 0.5, 0.3623], ["C", 0.5, 0.8333, 0.3623], ["C", 0.5, 0.3333, 0.3623], ["C", 0.6667, 0.6667, 0.3623], ["C", 0.8333, 0.0, 0.3623], ["C", 0.6667, 0.1667, 0.3623], ["C", 0.8333, 0.5, 0.3623], ["C", 0.0, 0.8333, 0.3623], ["C", 0.0, 0.3333, 0.3623], ["H", 0.1667, 0.6667, 0.3391], ["H", 0.3333, 0.0, 0.3391], ["H", 0.1667, 0.1667, 0.3391], ["H", 0.3333, 0.5, 0.3391], ["H", 0.5, 0.8333, 0.3391], ["H", 0.5, 0.3333, 0.3391], ["H", 0.6667, 0.6667, 0.3391], ["H", 0.8333, 0.0, 0.3391], ["H", 0.6667, 0.1667, 0.3391], ["H", 0.8333, 0.5, 0.3391], ["H", 0.0, 0.8333, 0.3391], ["H", 0.0, 0.3333, 0.3391], ["Si", 0.9993, 0.5089, 0.9975], ["Si", 0.1723, 0.8374, 0.0014], ["Si", 0.9999, 0.9992, 0.9999], ["Si", 0.1647, 0.3313, 0.998], ["Si", 0.3341, 0.6715, 0.9992], ["Si", 0.3344, 0.1684, 0.0016], ["Si", 0.4996, 0.4969, 0.9991], ["Si", 0.6674, 0.8347, 0.9997], ["Si", 0.5002, 0.0012, 0.001], ["Si", 0.6623, 0.3332, 0.0004], ["Si", 0.8316, 0.6669, 0.0002], ["Si", 0.8324, 0.1706, 0.9989], ["C", 0.1664, 0.6674, 0.0138], ["C", 0.3352, 0.0031, 0.0152], ["C", 0.1656, 0.167, 0.0136], ["C", 0.3328, 0.5012, 0.0115], ["C", 0.5011, 0.8344, 0.0141], ["C", 0.4994, 0.3346, 0.0154], ["C", 0.6651, 0.6664, 0.0132], ["C", 0.8342, 0.0032, 0.0131], ["C", 0.6664, 0.1683, 0.0135], ["C", 0.8316, 0.4999, 0.0132], ["C", 0.001, 0.8331, 0.0135], ["C", 0.0005, 0.339, 0.0115], ["Si", 0.1663, 0.6661, 0.0545], ["Si", 0.3337, 0.0006, 0.0553], ["Si", 0.1663, 0.1669, 0.0544], ["Si", 0.3332, 0.5002, 0.0536], ["Si", 0.5002, 0.8332, 0.0546], ["Si", 0.5001, 0.3338, 0.0552], ["Si", 0.666, 0.6662, 0.0543], ["Si", 0.8334, 0.0009, 0.0542], ["Si", 0.6666, 0.1669, 0.0545], ["Si", 0.8333, 0.4999, 0.0543], ["Si", 0.0002, 0.8333, 0.0545], ["Si", 0.0003, 0.3349, 0.0535], ["C", 0.1667, 0.5, 0.0682], ["C", 0.3333, 0.8333, 0.0682], ["C", 0.1667, 1.0, 0.0682], ["C", 0.3333, 0.3333, 0.0682], ["C", 0.5, 0.6667, 0.0682], ["C", 0.5, 0.1667, 0.0682], ["C", 0.6667, 0.5, 0.0682], ["C", 0.8333, 0.8333, 0.0682], ["C", 0.6667, 1.0, 0.0682], ["C", 0.8333, 0.3333, 0.0682], ["C", 0.0, 0.6667, 0.0682], ["C", 0.0, 0.1667, 0.0682], ["Si", 0.1667, 0.5, 0.1092], ["Si", 0.3333, 0.8333, 0.1092], ["Si", 0.1667, 1.0, 0.1092], ["Si", 0.3333, 0.3333, 0.1092], ["Si", 0.5, 0.6667, 0.1092], ["Si", 0.5, 0.1667, 0.1092], ["Si", 0.6667, 0.5, 0.1092], ["Si", 0.8333, 0.8333, 0.1092], ["Si", 0.6667, 1.0, 0.1092], ["Si", 0.8333, 0.3333, 0.1092], ["Si", 0.0, 0.6667, 0.1092], ["Si", 0.0, 0.1667, 0.1092], ["C", 0.1667, 0.6667, 0.1229], ["C", 0.3333, 0.0, 0.1229], ["C", 0.1667, 0.1667, 0.1229], ["C", 0.3333, 0.5, 0.1229], ["C", 0.5, 0.8333, 0.1229], ["C", 0.5, 0.3333, 0.1229], ["C", 0.6667, 0.6667, 0.1229], ["C", 0.8333, 0.0, 0.1229], ["C", 0.6667, 0.1667, 0.1229], ["C", 0.8333, 0.5, 0.1229], ["C", 0.0, 0.8333, 0.1229], ["C", 0.0, 0.3333, 0.1229], ["Si", 0.1667, 0.6667, 0.1639], ["Si", 0.3333, 0.0, 0.1639], ["Si", 0.1667, 0.1667, 0.1639], ["Si", 0.3333, 0.5, 0.1639], ["Si", 0.5, 0.8333, 0.1639], ["Si", 0.5, 0.3333, 0.1639], ["Si", 0.6667, 0.6667, 0.1639], ["Si", 0.8333, 0.0, 0.1639], ["Si", 0.6667, 0.1667, 0.1639], ["Si", 0.8333, 0.5, 0.1639], ["Si", 0.0, 0.8333, 0.1639], ["Si", 0.0, 0.3333, 0.1639], ["C", 1.0, 0.5, 0.1774], ["C", 0.1667, 0.8333, 0.1774], ["C", 0.0, 0.0, 0.1774], ["C", 0.1667, 0.3333, 0.1774], ["C", 0.3333, 0.6667, 0.1774], ["C", 0.3333, 0.1667, 0.1774], ["C", 0.5, 0.5, 0.1774], ["C", 0.6667, 0.8333, 0.1774], ["C", 0.5, 1.0, 0.1774], ["C", 0.6667, 0.3333, 0.1774], ["C", 0.8333, 0.6667, 0.1774], ["C", 0.8333, 0.1667, 0.1774], ["Si", 1.0, 0.5, 0.2185], ["Si", 0.1667, 0.8333, 0.2185], ["Si", 0.0, 0.0, 0.2185], ["Si", 0.1667, 0.3333, 0.2185], ["Si", 0.3333, 0.6667, 0.2185], ["Si", 0.3333, 0.1667, 0.2185], ["Si", 0.5, 0.5, 0.2185], ["Si", 0.6667, 0.8333, 0.2185], ["Si", 0.5, 1.0, 0.2185], ["Si", 0.6667, 0.3333, 0.2185], ["Si", 0.8333, 0.6667, 0.2185], ["Si", 0.8333, 0.1667, 0.2185], ["C", 0.1667, 0.6667, 0.2322], ["C", 0.3333, 0.0, 0.2322], ["C", 0.1667, 0.1667, 0.2322], ["C", 0.3333, 0.5, 0.2322], ["C", 0.5, 0.8333, 0.2322], ["C", 0.5, 0.3333, 0.2322], ["C", 0.6667, 0.6667, 0.2322], ["C", 0.8333, 0.0, 0.2322], ["C", 0.6667, 0.1667, 0.2322], ["C", 0.8333, 0.5, 0.2322], ["C", 0.0, 0.8333, 0.2322], ["C", 0.0, 0.3333, 0.2322], ["H", 0.1667, 0.6667, 0.2554], ["H", 0.3333, 0.0, 0.2554], ["H", 0.1667, 0.1667, 0.2554], ["H", 0.3333, 0.5, 0.2554], ["H", 0.5, 0.8333, 0.2554], ["H", 0.5, 0.3333, 0.2554], ["H", 0.6667, 0.6667, 0.2554], ["H", 0.8333, 0.0, 0.2554], ["H", 0.6667, 0.1667, 0.2554], ["H", 0.8333, 0.5, 0.2554], ["H", 0.0, 0.8333, 0.2554], ["H", 0.0, 0.3333, 0.2554], ["O", 0.293, 0.8332, 0.8514], ["Si", 0.1612, 0.1748, 0.6438], ["Si", 0.4, 0.5929, 0.8976], ["O", 0.1009, 0.8933, 0.8313], ["Si", 0.3387, 0.732, 0.6972], ["O", 0.304, 0.1704, 0.63], ["O", 0.1428, 0.049, 0.7813], ["O", 0.3451, 0.8646, 0.9174], ["O", 0.5914, 0.0149, 0.8208], ["O", 0.2011, 0.7604, 0.7983], ["O", 0.1688, 0.3185, 0.629], ["Si", 0.5812, 0.2848, 0.7001], ["O", 0.8243, 0.181, 0.9641], ["O", 0.3179, 0.2296, 0.8643], ["Si", 0.0047, 0.3821, 0.8494], ["Ge", 0.1433, 0.2777, 0.9259], ["Si", 0.2215, 0.274, 0.8437], ["O", 0.7438, 0.3355, 0.688], ["O", 0.3079, 0.5973, 0.7179], ["Si", 0.7961, 0.6506, 0.8], ["O", 0.3286, 0.0452, 0.7488], ["O", 0.672, 0.8323, 0.965], ["O", 0.3591, 0.6849, 0.6279], ["O", 0.3517, 0.1812, 0.9663], ["O", 0.4873, 0.8015, 0.6777], ["Si", 0.841, 0.706, 0.6631], ["O", 0.2123, 0.6846, 0.6736], ["O", 0.3356, 0.7, 0.9641], ["O", 0.5332, 0.7022, 0.9191], ["O", 0.0039, 0.4801, 0.7114], ["O", 0.4959, 0.9683, 0.6305], ["O", 0.9393, 0.233, 0.6873], ["O", 0.6857, 0.2971, 0.7754], ["Si", 0.5982, 0.3792, 0.7648], ["O", 0.1363, 0.1121, 0.9157], ["O", 0.8409, 0.7112, 0.6279], ["O", 0.6954, 0.9985, 0.9221], ["O", 0.4717, 0.2998, 0.9172], ["O", 0.354, 0.0394, 0.8074], ["O", 0.4325, 0.0493, 0.8809], ["Si", 0.6782, 0.8425, 0.9297], ["O", 0.4967, 0.4672, 0.964], ["Si", 0.5803, 0.4303, 0.6508], ["Si", 0.7836, 0.389, 0.8918], ["Si", 0.4924, 0.32, 0.951], ["O", 0.0953, 0.5229, 0.7678], ["O", 0.286, 0.4366, 0.9128], ["O", 0.9736, 0.0455, 0.7217], ["Si", 0.8068, 0.166, 0.929], ["O", 0.9698, 0.6744, 0.6714], ["O", 0.8282, 0.6674, 0.965], ["O", 0.6871, 0.5667, 0.6707], ["Si", 0.2452, 0.8844, 0.8234], ["O", 0.0422, 0.8007, 0.923], ["O", 0.8097, 0.1335, 0.7846], ["Si", 0.4998, 0.8253, 0.643], ["O", 0.642, 0.343, 0.8712], ["O", 0.1361, 0.3182, 0.7289], ["O", 0.5042, 0.7221, 0.8242], ["O", 0.0237, 0.5307, 0.6305], ["Si", 0.0424, 0.9741, 0.8101], ["O", 0.6796, 0.5967, 0.8269], ["Ge", 0.0047, 0.9413, 0.9293], ["Si", 0.3416, 0.8481, 0.951], ["O", 0.8096, 0.2334, 0.7336], ["O", 0.0746, 0.5026, 0.8242], ["O", 0.4944, 0.485, 0.6296], ["O", 0.1603, 0.8151, 0.6299], ["O", 0.864, 0.241, 0.8366], ["O", 0.2008, 0.8467, 0.9665], ["O", 0.5044, 0.1129, 0.7047], ["Si", 0.0928, 0.6737, 0.6516], ["O", 0.6584, 0.3657, 0.6297], ["O", 0.0246, 0.0287, 0.6295], ["O", 0.9687, 0.2337, 0.9156], ["O", 0.8631, 0.8444, 0.6809], ["O", 0.5658, 0.0277, 0.7538], ["O", 0.9172, 0.5987, 0.7993], ["Si", 0.3168, 0.1097, 0.7797], ["O", 0.5479, 0.8902, 0.8721], ["O", 0.7706, 0.9577, 0.8342], ["O", 0.6852, 0.5511, 0.7733], ["O", 0.827, 0.1771, 0.6308], ["Ge", 0.503, 0.5636, 0.8357], ["O", 0.8176, 0.5278, 0.912], ["Si", 0.4367, 0.0074, 0.7323], ["O", 0.5873, 0.3697, 0.7296], ["Ge", 0.46, 0.2199, 0.8826], ["O", 0.9975, 0.9934, 0.9651], ["O", 0.4846, 0.9864, 0.9658], ["O", 0.3176, 0.6732, 0.8858], ["Ge", 0.1382, 0.4824, 0.7338], ["O", 0.8868, 0.8318, 0.7981], ["Si", 0.7698, 0.097, 0.8187], ["Si", 0.0691, 0.5947, 0.797], ["O", 0.6393, 0.3285, 0.965], ["O", 0.0874, 0.1289, 0.8275], ["O", 0.4896, 0.3108, 0.6751], ["Si", 0.5909, 0.881, 0.8394], ["O", 0.741, 0.2554, 0.9139], ["O", 0.9343, 0.4341, 0.8746], ["O", 0.3425, 0.8483, 0.7195], ["O", 0.434, 0.284, 0.7781], ["Ge", 0.8818, 0.8552, 0.7205], ["Si", 0.385, 0.8632, 0.8821], ["Si", 0.051, 0.1947, 0.7039], ["O", 0.4859, 0.5525, 0.8731], ["Ge", 0.9294, 0.631, 0.9397], ["O", 0.1281, 0.3415, 0.8592], ["Si", 0.7163, 0.1723, 0.7625], ["Si", 0.8704, 0.3196, 0.7034], ["O", 0.345, 0.4063, 0.8229], ["O", 0.154, 0.1845, 0.6784], ["O", 0.6433, 0.8291, 0.6295], ["O", 0.9956, 0.5359, 0.9618], ["O", 0.8259, 0.8552, 0.9166], ["O", 0.1579, 0.3168, 0.9633]]}, "structure_after_r2scan": {"lattice_angstrom": [[9.228, 5.328, 0.0], [-9.228, 5.328, 0.0], [0.0, 0.0, 46.1]], "sites_fractional": [["Si", 0.0031, 0.5041, 0.5954], ["Si", 0.1662, 0.8307, 0.5949], ["Si", 0.0023, 0.0033, 0.5943], ["Si", 0.1655, 0.3319, 0.5942], ["Si", 0.3364, 0.6682, 0.5929], ["Si", 0.3287, 0.1663, 0.5946], ["Si", 0.4982, 0.4972, 0.5948], ["Si", 0.665, 0.8332, 0.5943], ["Si", 0.4996, 0.9965, 0.5957], ["Si", 0.6664, 0.3384, 0.5953], ["Si", 0.8343, 0.6732, 0.5939], ["Si", 0.8349, 0.1686, 0.5966], ["C", 0.1681, 0.6668, 0.5802], ["C", 0.3328, 0.9998, 0.5824], ["C", 0.1656, 0.1673, 0.5792], ["C", 0.3326, 0.4985, 0.5811], ["C", 0.5012, 0.8349, 0.5792], ["C", 0.4971, 0.3309, 0.5806], ["C", 0.664, 0.6655, 0.5809], ["C", 0.8327, 0.9994, 0.5815], ["C", 0.6617, 0.1682, 0.5822], ["C", 0.8346, 0.5031, 0.5817], ["C", 0.0023, 0.8361, 0.5806], ["C", 0.9997, 0.3355, 0.5816], ["Si", 0.1669, 0.6668, 0.5398], ["Si", 0.3335, 0.0, 0.5406], ["Si", 0.1667, 0.1669, 0.5394], ["Si", 0.3334, 0.4996, 0.54], ["Si", 0.5005, 0.8341, 0.5394], ["Si", 0.4996, 0.3329, 0.54], ["Si", 0.6659, 0.6665, 0.54], ["Si", 0.8335, 0.0002, 0.5403], ["Si", 0.6669, 0.1669, 0.5405], ["Si", 0.8339, 0.5007, 0.5404], ["Si", 0.0009, 0.8344, 0.5399], ["Si", 0.0001, 0.3339, 0.5404], ["C", 0.1667, 0.5, 0.5263], ["C", 0.3333, 0.8333, 0.5263], ["C", 0.1667, 1.0, 0.5263], ["C", 0.3333, 0.3333, 0.5263], ["C", 0.5, 0.6667, 0.5263], ["C", 0.5, 0.1667, 0.5263], ["C", 0.6667, 0.5, 0.5263], ["C", 0.8333, 0.8333, 0.5263], ["C", 0.6667, 1.0, 0.5263], ["C", 0.8333, 0.3333, 0.5263], ["C", 0.0, 0.6667, 0.5263], ["C", 0.0, 0.1667, 0.5263], ["Si", 0.1667, 0.5, 0.4852], ["Si", 0.3333, 0.8333, 0.4852], ["Si", 0.1667, 1.0, 0.4852], ["Si", 0.3333, 0.3333, 0.4852], ["Si", 0.5, 0.6667, 0.4852], ["Si", 0.5, 0.1667, 0.4852], ["Si", 0.6667, 0.5, 0.4852], ["Si", 0.8333, 0.8333, 0.4852], ["Si", 0.6667, 1.0, 0.4852], ["Si", 0.8333, 0.3333, 0.4852], ["Si", 0.0, 0.6667, 0.4852], ["Si", 0.0, 0.1667, 0.4852], ["C", 0.1667, 0.6667, 0.4715], ["C", 0.3333, 0.0, 0.4715], ["C", 0.1667, 0.1667, 0.4715], ["C", 0.3333, 0.5, 0.4715], ["C", 0.5, 0.8333, 0.4715], ["C", 0.5, 0.3333, 0.4715], ["C", 0.6667, 0.6667, 0.4715], ["C", 0.8333, 0.0, 0.4715], ["C", 0.6667, 0.1667, 0.4715], ["C", 0.8333, 0.5, 0.4715], ["C", 0.0, 0.8333, 0.4715], ["C", 0.0, 0.3333, 0.4715], ["Si", 0.1667, 0.6667, 0.4306], ["Si", 0.3333, 0.0, 0.4306], ["Si", 0.1667, 0.1667, 0.4306], ["Si", 0.3333, 0.5, 0.4306], ["Si", 0.5, 0.8333, 0.4306], ["Si", 0.5, 0.3333, 0.4306], ["Si", 0.6667, 0.6667, 0.4306], ["Si", 0.8333, 0.0, 0.4306], ["Si", 0.6667, 0.1667, 0.4306], ["Si", 0.8333, 0.5, 0.4306], ["Si", 0.0, 0.8333, 0.4306], ["Si", 0.0, 0.3333, 0.4306], ["C", 1.0, 0.5, 0.4171], ["C", 0.1667, 0.8333, 0.4171], ["C", 0.0, 0.0, 0.4171], ["C", 0.1667, 0.3333, 0.4171], ["C", 0.3333, 0.6667, 0.4171], ["C", 0.3333, 0.1667, 0.4171], ["C", 0.5, 0.5, 0.4171], ["C", 0.6667, 0.8333, 0.4171], ["C", 0.5, 1.0, 0.4171], ["C", 0.6667, 0.3333, 0.4171], ["C", 0.8333, 0.6667, 0.4171], ["C", 0.8333, 0.1667, 0.4171], ["Si", 1.0, 0.5, 0.376], ["Si", 0.1667, 0.8333, 0.376], ["Si", 0.0, 0.0, 0.376], ["Si", 0.1667, 0.3333, 0.376], ["Si", 0.3333, 0.6667, 0.376], ["Si", 0.3333, 0.1667, 0.376], ["Si", 0.5, 0.5, 0.376], ["Si", 0.6667, 0.8333, 0.376], ["Si", 0.5, 1.0, 0.376], ["Si", 0.6667, 0.3333, 0.376], ["Si", 0.8333, 0.6667, 0.376], ["Si", 0.8333, 0.1667, 0.376], ["C", 0.1667, 0.6667, 0.3623], ["C", 0.3333, 0.0, 0.3623], ["C", 0.1667, 0.1667, 0.3623], ["C", 0.3333, 0.5, 0.3623], ["C", 0.5, 0.8333, 0.3623], ["C", 0.5, 0.3333, 0.3623], ["C", 0.6667, 0.6667, 0.3623], ["C", 0.8333, 0.0, 0.3623], ["C", 0.6667, 0.1667, 0.3623], ["C", 0.8333, 0.5, 0.3623], ["C", 0.0, 0.8333, 0.3623], ["C", 0.0, 0.3333, 0.3623], ["H", 0.1667, 0.6667, 0.3391], ["H", 0.3333, 0.0, 0.3391], ["H", 0.1667, 0.1667, 0.3391], ["H", 0.3333, 0.5, 0.3391], ["H", 0.5, 0.8333, 0.3391], ["H", 0.5, 0.3333, 0.3391], ["H", 0.6667, 0.6667, 0.3391], ["H", 0.8333, 0.0, 0.3391], ["H", 0.6667, 0.1667, 0.3391], ["H", 0.8333, 0.5, 0.3391], ["H", 0.0, 0.8333, 0.3391], ["H", 0.0, 0.3333, 0.3391], ["Si", 0.9993, 0.5058, 0.9978], ["Si", 0.1722, 0.8348, 0.0014], ["Si", 0.9998, 0.9966, 0.9999], ["Si", 0.1644, 0.3286, 0.9982], ["Si", 0.3341, 0.6683, 0.9997], ["Si", 0.3344, 0.166, 0.0016], ["Si", 0.4996, 0.4944, 0.9991], ["Si", 0.6675, 0.8319, 0.9999], ["Si", 0.4999, 0.9984, 0.0009], ["Si", 0.6629, 0.331, 0.0005], ["Si", 0.8318, 0.6643, 1.0], ["Si", 0.8322, 0.1672, 0.9991], ["C", 0.166, 0.6647, 0.014], ["C", 0.3348, 0.0007, 0.0151], ["C", 0.1652, 0.1643, 0.0136], ["C", 0.3325, 0.4983, 0.0115], ["C", 0.5013, 0.832, 0.0142], ["C", 0.4992, 0.3322, 0.0154], ["C", 0.665, 0.6636, 0.0132], ["C", 0.8339, 0.0003, 0.0131], ["C", 0.666, 0.1655, 0.0135], ["C", 0.8315, 0.4975, 0.0133], ["C", 0.0007, 0.8305, 0.0134], ["C", 0.0, 0.3359, 0.0116], ["Si", 0.1664, 0.6659, 0.0545], ["Si", 0.3339, 0.0006, 0.0551], ["Si", 0.1665, 0.1666, 0.0543], ["Si", 0.3334, 0.4999, 0.0536], ["Si", 0.5005, 0.8333, 0.0546], ["Si", 0.5003, 0.3337, 0.0551], ["Si", 0.6662, 0.6658, 0.0542], ["Si", 0.8337, 0.0006, 0.0541], ["Si", 0.6665, 0.1665, 0.0544], ["Si", 0.8334, 0.4996, 0.0542], ["Si", 0.0005, 0.833, 0.0544], ["Si", 0.0005, 0.3347, 0.0535], ["C", 0.1667, 0.5, 0.0682], ["C", 0.3333, 0.8333, 0.0682], ["C", 0.1667, 1.0, 0.0682], ["C", 0.3333, 0.3333, 0.0682], ["C", 0.5, 0.6667, 0.0682], ["C", 0.5, 0.1667, 0.0682], ["C", 0.6667, 0.5, 0.0682], ["C", 0.8333, 0.8333, 0.0682], ["C", 0.6667, 1.0, 0.0682], ["C", 0.8333, 0.3333, 0.0682], ["C", 0.0, 0.6667, 0.0682], ["C", 0.0, 0.1667, 0.0682], ["Si", 0.1667, 0.5, 0.1092], ["Si", 0.3333, 0.8333, 0.1092], ["Si", 0.1667, 1.0, 0.1092], ["Si", 0.3333, 0.3333, 0.1092], ["Si", 0.5, 0.6667, 0.1092], ["Si", 0.5, 0.1667, 0.1092], ["Si", 0.6667, 0.5, 0.1092], ["Si", 0.8333, 0.8333, 0.1092], ["Si", 0.6667, 1.0, 0.1092], ["Si", 0.8333, 0.3333, 0.1092], ["Si", 0.0, 0.6667, 0.1092], ["Si", 0.0, 0.1667, 0.1092], ["C", 0.1667, 0.6667, 0.1229], ["C", 0.3333, 0.0, 0.1229], ["C", 0.1667, 0.1667, 0.1229], ["C", 0.3333, 0.5, 0.1229], ["C", 0.5, 0.8333, 0.1229], ["C", 0.5, 0.3333, 0.1229], ["C", 0.6667, 0.6667, 0.1229], ["C", 0.8333, 0.0, 0.1229], ["C", 0.6667, 0.1667, 0.1229], ["C", 0.8333, 0.5, 0.1229], ["C", 0.0, 0.8333, 0.1229], ["C", 0.0, 0.3333, 0.1229], ["Si", 0.1667, 0.6667, 0.1639], ["Si", 0.3333, 0.0, 0.1639], ["Si", 0.1667, 0.1667, 0.1639], ["Si", 0.3333, 0.5, 0.1639], ["Si", 0.5, 0.8333, 0.1639], ["Si", 0.5, 0.3333, 0.1639], ["Si", 0.6667, 0.6667, 0.1639], ["Si", 0.8333, 0.0, 0.1639], ["Si", 0.6667, 0.1667, 0.1639], ["Si", 0.8333, 0.5, 0.1639], ["Si", 0.0, 0.8333, 0.1639], ["Si", 0.0, 0.3333, 0.1639], ["C", 1.0, 0.5, 0.1774], ["C", 0.1667, 0.8333, 0.1774], ["C", 0.0, 0.0, 0.1774], ["C", 0.1667, 0.3333, 0.1774], ["C", 0.3333, 0.6667, 0.1774], ["C", 0.3333, 0.1667, 0.1774], ["C", 0.5, 0.5, 0.1774], ["C", 0.6667, 0.8333, 0.1774], ["C", 0.5, 1.0, 0.1774], ["C", 0.6667, 0.3333, 0.1774], ["C", 0.8333, 0.6667, 0.1774], ["C", 0.8333, 0.1667, 0.1774], ["Si", 1.0, 0.5, 0.2185], ["Si", 0.1667, 0.8333, 0.2185], ["Si", 0.0, 0.0, 0.2185], ["Si", 0.1667, 0.3333, 0.2185], ["Si", 0.3333, 0.6667, 0.2185], ["Si", 0.3333, 0.1667, 0.2185], ["Si", 0.5, 0.5, 0.2185], ["Si", 0.6667, 0.8333, 0.2185], ["Si", 0.5, 1.0, 0.2185], ["Si", 0.6667, 0.3333, 0.2185], ["Si", 0.8333, 0.6667, 0.2185], ["Si", 0.8333, 0.1667, 0.2185], ["C", 0.1667, 0.6667, 0.2322], ["C", 0.3333, 0.0, 0.2322], ["C", 0.1667, 0.1667, 0.2322], ["C", 0.3333, 0.5, 0.2322], ["C", 0.5, 0.8333, 0.2322], ["C", 0.5, 0.3333, 0.2322], ["C", 0.6667, 0.6667, 0.2322], ["C", 0.8333, 0.0, 0.2322], ["C", 0.6667, 0.1667, 0.2322], ["C", 0.8333, 0.5, 0.2322], ["C", 0.0, 0.8333, 0.2322], ["C", 0.0, 0.3333, 0.2322], ["H", 0.1667, 0.6667, 0.2554], ["H", 0.3333, 0.0, 0.2554], ["H", 0.1667, 0.1667, 0.2554], ["H", 0.3333, 0.5, 0.2554], ["H", 0.5, 0.8333, 0.2554], ["H", 0.5, 0.3333, 0.2554], ["H", 0.6667, 0.6667, 0.2554], ["H", 0.8333, 0.0, 0.2554], ["H", 0.6667, 0.1667, 0.2554], ["H", 0.8333, 0.5, 0.2554], ["H", 0.0, 0.8333, 0.2554], ["H", 0.0, 0.3333, 0.2554], ["O", 0.3011, 0.8264, 0.8524], ["Si", 0.1612, 0.1694, 0.6438], ["Si", 0.4058, 0.5789, 0.8981], ["O", 0.1059, 0.8763, 0.8317], ["Si", 0.3342, 0.7199, 0.6968], ["O", 0.3036, 0.1669, 0.6299], ["O", 0.1481, 0.0331, 0.7821], ["O", 0.3421, 0.8459, 0.9173], ["O", 0.5943, 0.9958, 0.821], ["O", 0.208, 0.743, 0.7994], ["O", 0.1644, 0.3121, 0.6294], ["Si", 0.5812, 0.2716, 0.7], ["O", 0.8231, 0.1729, 0.9644], ["O", 0.3195, 0.2097, 0.865], ["Si", 0.0069, 0.3626, 0.8496], ["Ge", 0.1437, 0.2675, 0.9265], ["Si", 0.2229, 0.2545, 0.8444], ["O", 0.7446, 0.3249, 0.6881], ["O", 0.307, 0.5851, 0.7171], ["Si", 0.8013, 0.6315, 0.8006], ["O", 0.3377, 0.0358, 0.7495], ["O", 0.671, 0.8251, 0.9653], ["O", 0.3583, 0.6812, 0.6279], ["O", 0.3522, 0.1783, 0.9664], ["O", 0.4847, 0.7946, 0.6777], ["Si", 0.838, 0.7001, 0.6633], ["O", 0.2074, 0.6729, 0.6735], ["O", 0.3353, 0.6941, 0.9646], ["O", 0.536, 0.6904, 0.9197], ["O", 0.0019, 0.4691, 0.7129], ["O", 0.4941, 0.9646, 0.6308], ["O", 0.9435, 0.2286, 0.6862], ["O", 0.6841, 0.2737, 0.7751], ["Si", 0.6008, 0.361, 0.7652], ["O", 0.1402, 0.1039, 0.9163], ["O", 0.8375, 0.7023, 0.6281], ["O", 0.6937, 0.9883, 0.9225], ["O", 0.4757, 0.2924, 0.9172], ["O", 0.3594, 0.0247, 0.808], ["O", 0.4454, 0.0399, 0.8837], ["Si", 0.6793, 0.8335, 0.9301], ["O", 0.4967, 0.4627, 0.964], ["Si", 0.5793, 0.423, 0.6514], ["Si", 0.7877, 0.3778, 0.8917], ["Si", 0.4935, 0.3159, 0.9511], ["O", 0.1018, 0.506, 0.7687], ["O", 0.2884, 0.426, 0.9135], ["O", 0.9614, 0.033, 0.7204], ["Si", 0.8067, 0.1556, 0.9294], ["O", 0.971, 0.6759, 0.672], ["O", 0.8282, 0.6607, 0.9646], ["O", 0.6873, 0.5577, 0.6715], ["Si", 0.2506, 0.8695, 0.8236], ["O", 0.0431, 0.7928, 0.923], ["O", 0.8094, 0.1124, 0.784], ["Si", 0.4979, 0.8211, 0.643], ["O", 0.6457, 0.3314, 0.8712], ["O", 0.1368, 0.3053, 0.7287], ["O", 0.5089, 0.7034, 0.8254], ["O", 0.0191, 0.5274, 0.6306], ["Si", 0.0463, 0.956, 0.8105], ["O", 0.6835, 0.5774, 0.8276], ["Ge", 0.006, 0.9333, 0.9295], ["Si", 0.3406, 0.8405, 0.9513], ["O", 0.8108, 0.2154, 0.7329], ["O", 0.0816, 0.4859, 0.8251], ["O", 0.4952, 0.48, 0.6302], ["O", 0.1598, 0.8119, 0.6301], ["O", 0.8672, 0.2237, 0.8359], ["O", 0.201, 0.8417, 0.9664], ["O", 0.5058, 0.0993, 0.7043], ["Si", 0.0904, 0.6704, 0.6517], ["O", 0.6574, 0.3597, 0.63], ["O", 0.0225, 0.0253, 0.6295], ["O", 0.9684, 0.22, 0.9161], ["O", 0.8512, 0.8378, 0.6795], ["O", 0.5681, 0.0058, 0.7524], ["O", 0.923, 0.5803, 0.8005], ["Si", 0.3223, 0.0962, 0.7804], ["O", 0.554, 0.8761, 0.8725], ["O", 0.7752, 0.9413, 0.8343], ["O", 0.6923, 0.5323, 0.7739], ["O", 0.8121, 0.1695, 0.6302], ["Ge", 0.5076, 0.5446, 0.8364], ["O", 0.8232, 0.519, 0.9113], ["Si", 0.4386, 0.9929, 0.7318], ["O", 0.5865, 0.3525, 0.73], ["Ge", 0.4656, 0.2093, 0.8832], ["O", 0.997, 0.9884, 0.965], ["O", 0.4828, 0.9807, 0.9656], ["O", 0.3245, 0.6609, 0.8858], ["Ge", 0.1398, 0.4697, 0.7339], ["O", 0.8913, 0.8127, 0.7988], ["Si", 0.7725, 0.0788, 0.8182], ["Si", 0.0753, 0.5774, 0.7978], ["O", 0.64, 0.3252, 0.9652], ["O", 0.09, 0.1094, 0.8283], ["O", 0.4899, 0.3015, 0.6756], ["Si", 0.5964, 0.8639, 0.8396], ["O", 0.7424, 0.2467, 0.9146], ["O", 0.9362, 0.415, 0.8747], ["O", 0.3366, 0.8345, 0.7193], ["O", 0.4383, 0.2708, 0.7794], ["Ge", 0.8078, 0.8578, 0.7167], ["Si", 0.3926, 0.8526, 0.8826], ["Si", 0.05, 0.184, 0.7035], ["O", 0.4909, 0.5367, 0.874], ["Ge", 0.9295, 0.6229, 0.9396], ["O", 0.1283, 0.3203, 0.8602], ["Si", 0.7169, 0.1515, 0.7617], ["Si", 0.8717, 0.3098, 0.7035], ["O", 0.348, 0.3885, 0.8243], ["O", 0.1551, 0.1752, 0.6784], ["O", 0.6423, 0.8263, 0.6296], ["O", 0.9961, 0.5306, 0.9621], ["O", 0.827, 0.8469, 0.9171], ["O", 0.1567, 0.3123, 0.9634]]}, "definitions": "The barrier for holes is the channel's valence edge less the insulator's, and that for electrons is the insulator's conduction edge less the channel's. By our own rule, the glass's valence edge passes over one filled level for every 20 anions, which in oxides usually puts it 0.2 to 0.7 eV under the highest, and with nitrogen can put it further. Its conduction edge passes over up to as many empty levels that are spread over fewer than ten atoms.", "run_times": ["r²SCAN and HSE06 on the channel's crystal (8 atoms): 8 s on 16 vCPUs (Intel Xeon).", "melt, quench and vibrations of the glass with PET-MAD, 6 runs (120 atoms): 2,476 to 2,564 s each on 4 vCPUs (AMD EPYC).", "r²SCAN relaxation of the glass in the DFT code, 5 runs (120 atoms): 98 to 581 s each on 16 vCPUs (AMD EPYC, Intel Xeon).", "levels of the glass in the DFT code, once with HSE06 and twice with dielectric-dependent PBE0, 5 runs (120 atoms): 268 to 457 s each on 16 vCPUs (AMD EPYC, Intel Xeon).", "r²SCAN relaxation of the glass in the DFT code, with no result: 325 s on 16 vCPUs (AMD EPYC).", "melt and quench of the insulator on the channel with PET-MAD, 10 runs (285 atoms): 797 to 1,622 s each on 16 vCPUs (AMD EPYC, Intel Xeon).", "r²SCAN relaxation of the stack in the DFT code, 10 runs (381 atoms): 174 to 792 s each on 16 vCPUs (AMD EPYC, Intel Xeon)."]}